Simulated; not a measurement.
{"formula": "C2H15MgNO11S", "space_group": "P-1", "property": "band gap", "method": {"name": "HSE06, without phonons or spin–orbit coupling, but for the values that name the coupling", "program": "dft", "known_error": "In our tests on crystals of molecules or rare-gas atoms, HSE06's gap was 2 to 4.6 eV narrower than our G₀W₀'s and 3.8 narrower than one measured band gap, though 0.3 above one edge of absorption."}, "notes": ["HSE06's band edges were sought on its k-mesh, at points where the ground state's bands lie at or near their edges, and where its own levels pointed to a narrower gap. So a place that symmetry doesn't fix is usually taken from those bands, and is only rough.", "Coordinates of k are in the reciprocal axes of the conventional cell."], "values": {"band_gap_eV": 7.35, "gap_type": "indirect, but nearly direct", "valence_top_at": "near k = (−0.14, 0.45, 0.48)", "conduction_bottom_at": "Γ", "least_direct_gap_eV": 7.37, "least_direct_gap_at": "zone-boundary point k = (0, 0.5, 0)", "band_gap_with_spin_orbit_eV": 7.35}, "structure": {"cell": {"a": 5.967, "b": 6.666, "c": 12.956, "alpha": 85.16, "beta": 83.12, "gamma": 83.23}, "sites": [["N", "2i", 0.101, 0.4991, 0.1563], ["H", "2i", 0.06, 0.1391, 0.4101], ["H", "2i", 0.0651, 0.032, 0.7906], ["H", "2i", 0.1408, 0.4489, 0.0824], ["H", "2i", 0.1611, 0.6363, 0.1586], ["H", "2i", 0.1903, 0.0133, 0.1789], ["H", "2i", 0.1914, 0.754, 0.6028], ["H", "2i", 0.1901, 0.4303, 0.739], ["H", "2i", 0.1864, 0.3955, 0.205], ["H", "2i", 0.2022, 0.6366, 0.814], ["H", "2i", 0.2569, 0.7411, 0.3716], ["H", "2i", 0.2845, 0.2341, 0.6049], ["H", "2i", 0.3392, 0.5133, 0.3545], ["H", "2i", 0.399, 0.7839, 0.0192], ["H", "2i", 0.4006, 0.3021, 0.4949], ["H", "2i", 0.4133, 0.8559, 0.8996], ["Mg", "1a", 0, 0, 0], ["Mg", "1g", 0, 0.5, 0.5], ["C", "2i", 0.1476, 0.4859, 0.8162], ["C", "2i", 0.2721, 0.3498, 0.896], ["O", "2i", 0.0406, 0.7348, 0.5855], ["O", "2i", 0.0633, 0.9561, 0.1543], ["O", "2i", 0.154, 0.2745, 0.975], ["O", "2i", 0.2034, 0.608, 0.3684], ["O", "2i", 0.2885, 0.3478, 0.5517], ["O", "2i", 0.2974, 0.0451, 0.7023], ["O", "2i", 0.3062, 0.8367, 0.9618], ["O", "2i", 0.3222, 0.977, 0.3882], ["O", "2i", 0.3915, 0.1487, 0.2162], ["O", "2i", 0.4826, 0.3269, 0.879], ["O", "2i", 0.4699, 0.7284, 0.636], ["S", "2i", 0.4859, 0.0866, 0.3168]], "relaxed_in": "r²SCAN+rVV10", "starting_structure": "a measured one from the Crystallography Open Database"}, "ground_state": {"method": "r²SCAN+rVV10", "program": "dft", "energy_above_hull_meV_per_atom": 35, "band_gap_eV": 5.94, "magnetic_order": "none"}, "notes_on_the_results": {"notes": ["Spin–orbit coupling doesn't change the gap in r²SCAN on this structure, and so is taken not to change HSE06's.", "The remaining notes are on the crystal's structure and ground state.", "Its volume ends 5% smaller than in the measured structure from which it began. The calculation leaves out thermal and zero-point expansion."]}, "run_times": {"this_property": ["HSE06 single point with band energies (62 atoms, 18 k-points, bands at 7 k-points): 35 s on 32 vCPUs (Intel Xeon).", "r²SCAN single point, 2 runs (62 atoms): 5 s (24 k-points) and 31 s (96 k-points) on 16 vCPUs.", "r²SCAN single point with band energies, 2 runs (62 atoms, 24 k-points): 15 s (bands at 84 k-points) and 21 s (bands at 38 k-points) on 16 vCPUs.", "r²SCAN+SOC single point with band energies (62 atoms, 24 k-points, with a search for the band edges over many further k-points): 24 s on 16 vCPUs (AMD EPYC).", "Together these used 44 vCPU-minutes.", "Of these, the runs added for a study of the band edges with spin–orbit coupling (methods run: r²SCAN, r²SCAN+SOC) used 26 vCPU-minutes.", "A calculation may also rest on runs that weren't added for it."]}}